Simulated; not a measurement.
{"material": "amorphous Al₄₄B₃₁Ca₁₇Si₈ oxide", "nominal_atomic_percent": {"Al": 17.92, "B": 12.63, "Ca": 6.92, "O": 59.27, "Si": 3.26}, "how_its_cells_were_made": "The learned potential PET-MAD-S 1.6 cooled 6 melts of about 100 atoms (starting temperature 3300 to 3900 K) at 91 to 110 K/ps, with its pressure corrected to DFT's, to 45% of their starting temperature, and then to 300 K in a few ps. VASP, in r²SCAN+rVV10 without spin, then relaxed each glass's atoms and volume at 0 K. Springs kept the hot anions from pairing. So fast a quench leaves more disorder than a real glass has, and the composition may really crystallise or unmix.", "caution": "Some of these results are doubtful; see the notes after them.", "cells": 6, "density": {"method": "The volume that VASP's r²SCAN+rVV10 gave after the learned potential's quench.", "known_error": "It was 4% from the measured density (root mean square) in 45 oxide glasses and dense films.", "g_per_cm3": 2.62}, "thermal_conductivity": {"method": "Calculated by the harmonic theory of Allen and Feldman, in r²SCAN+rVV10 without spin, by our plane-wave PAW DFT code. That relaxed each cell's atoms again at its volume, to 0.003 eV/Å, and found its force constants by perturbation theory, at 500 eV and Γ. They were interpolated to 4×4×4 wavevectors, with the long-ranged forces of the Born charges. A mode's diffusivity sums its couplings to the others by the heat flux, and we gave that sum's delta function a Gaussian's standard deviation of 1.5 to 1.6 meV, which is four spacings of the lower half of the modes. The modes have Bose–Einstein statistics, and the structure is frozen at every temperature. Anharmonicity, the long free paths of sound waves, any electrons' heat and a film's interfaces are left out.", "known_error": "It usually reads low, and it failed its check on films. For about 55 bulk oxide glasses at room temperature, it gave a median 0.8 of the measured value, and 0.65 to 1.1 for eight in ten. About a quarter of those were measured as diffusivities, which we multiplied by our own heat capacities. For 19 oxide and nitride films the median was 0.8 too, but that range was 0.5 to 1.6, and it predicted the changes between one laboratory's films no better than assuming none. In–Zn and In–Ga–Zn oxides read 0.45 to 0.75, and no oxide of Hf or Zr could be checked. Other temperatures are nearly unchecked, and the cold values can be much lower still, as Si₃N₄'s was at 100 K.", "numerical_tests": "In tests on three to fourteen oxide cells each, other k-points, a higher cutoff or HSE06 moved the value at 300 K by under 2%. Twice the atoms moved Al₂O₃'s by 2%, and SiO₂'s by −1 ± 8%. VASP's force constants, with our own sum, agreed within 3% in two cells.", "at_300_k_w_per_m_k": 0.888, "its_standard_error_over_the_cells": 0.02, "by_cell_at_300_k_w_per_m_k": {"1": 0.871, "2": 0.84, "3": 0.932, "4": 0.882, "5": 0.828, "6": 0.975}, "thermal_diffusivity_at_300_k_mm2_per_s": 0.427, "by_temperature_w_per_m_k": {"100 K": 0.441, "150 K": 0.618, "200 K": 0.739, "250 K": 0.825, "300 K": 0.888, "400 K": 0.97, "500 K": 1.02, "600 K": 1.05}}, "minimum_thermal_conductivity": {"method": "Cahill and Pohl's formula, for comparison, with the speeds of sound from Voigt's averages of VASP's r²SCAN+rVV10 elastic constants. For those a learned potential proposed how the ions follow a strain.", "known_error": "For about 75 oxides and nitrides, the value at 300 K was a median 1.0 times the measured one, and 0.7 to 1.6 for eight in ten. Such cells' Young's moduli average about a fifth under the measured ones, so the speeds are probably a tenth low.", "longitudinal_and_transverse_speeds_km_per_s": [6.28, 3.38], "at_300_k_w_per_m_k": 1.1, "at_high_temperature_w_per_m_k": 1.4}, "thermodynamics": {"method": "Our harmonic sums over the same r²SCAN+rVV10 modes of our DFT code, at constant volume.", "known_error": "They weren't checked against measurements. They leave out anharmonicity, expansion, the glass transition and the configurational entropy.", "heat_capacity_j_per_g_k": {"100 K": 0.284, "150 K": 0.447, "200 K": 0.584, "250 K": 0.699, "300 K": 0.793, "400 K": 0.932, "500 K": 1.02, "600 K": 1.09}, "vibrational_entropy_at_300_k_j_per_k_and_mole_of_atoms": 14.5, "zero_point_energy_mev_per_atom": 100.0}, "vibrations": {"method": "Our sums over the same harmonic r²SCAN+rVV10 modes and Allen–Feldman diffusivities of our DFT code, with the cells pooled. A participation ratio is 1 where all atoms share a mode's energy equally.", "known_error": "They weren't checked against measurements. In four cells of various glasses, VASP's wavenumbers agreed within about 5 cm⁻¹ (root mean square). So small a cell describes the lowest band poorly, and overstates a localised mode's participation ratio.", "columns": ["per cent of the modes", "their mean diffusivity in mm²/s", "per cent of the conductivity at 300 K", "their mean participation ratio at Γ", "per cent of the infrared intensity at Γ, by the Born charges of every cell"], "by_wavenumber_per_cm": {"0 to 100": [5.0, 0.834, 15.8, 0.32, 0.4], "100 to 200": [13.5, 0.597, 29.3, 0.38, 2.2], "200 to 300": [13.9, 0.48, 22.5, 0.42, 4.2], "300 to 400": [11.8, 0.39, 14.0, 0.44, 5.7], "400 to 500": [8.8, 0.306, 7.1, 0.37, 6.4], "500 to 600": [8.4, 0.24, 4.4, 0.32, 7.4], "600 to 700": [9.2, 0.216, 3.6, 0.31, 9.0], "700 to 800": [8.0, 0.153, 1.8, 0.22, 9.9], "800 to 900": [4.7, 0.126, 0.7, 0.13, 8.4], "900 to 1000": [5.0, 0.103, 0.4, 0.1, 8.2], "1000 to 1100": [3.4, 0.075, 0.2, 0.08, 6.0], "1100 to 1200": [1.4, 0.068, 0.0, 0.05, 4.5], "1200 to 1300": [2.5, 0.157, 0.1, 0.06, 10.1], "1300 to 1400": [1.9, 0.134, 0.1, 0.05, 7.6], "1400 to 1500": [1.8, 0.132, 0.0, 0.04, 7.3], "1500 to 1600": [0.6, 0.136, 0.0, 0.04, 2.7], "2000 to 2100": [0.1, 0.038, 0.0, 0.02, 0.3]}}, "dielectric_response": {"method": "Perturbation theory in r²SCAN+rVV10 by our DFT code, on a shifted 2×2×2 mesh, with the ions' part from the harmonic modes at Γ. One soft mode can dominate that part in a cell, so these are medians over every cell.", "known_error": "These weren't themselves checked against measurements. In 356 oxide cells both constants were a median 2% above those of a method in VASP, whose static constant erred by about 25% against measured oxides. That one was 1.6 to 1.8 times too high for five of nine films with much La or Zr, and only 0.4 to 0.6 of the four highest measured constants, those of Nb₂O₅, SrTa₂O₆, LaLuO₃ and a bismuth borate.", "electronic_dielectric_constant": 2.55, "static_dielectric_constant": 7.19, "mean_born_charges_e": {"Al": 2.69, "B": 2.12, "Ca": 2.38, "O": -1.71, "Si": 3.04}}, "notes_on_the_results": {"caution": ["In these cells, as last relaxed in r²SCAN+rVV10 by our DFT code, boron has only two neighbours within 2 Å at 1 of 76 sites. The learned potential's fast quench often leaves such atoms, which a real glass needn't have. In r²SCAN+rVV10, cells with them typically have a harmonic mode at 1,800 to 2,100 cm⁻¹, which cells without them lack."]}, "run_times": ["r²SCAN+rVV10 relaxation, perturbation theory with a field and Allen–Feldman sums in our DFT code, 6 runs (98 to 103 atoms): 351 to 493 s each on 16 vCPUs (AMD EPYC)."]}